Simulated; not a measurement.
{"formula": "C9H6AuClN3PS3", "space_group": "P-1", "property": "effective masses", "method": {"name": "r²SCAN+rVV10 without spin–orbit coupling or phonons, as the bare bands' conductivity masses, averaged over each edge's carriers at 300 K", "program": "The DFT code and BoltzTraP2 26.3.1"}, "notes": ["A carrier's mass is the harmonic mean over directions.", "The distance to the next band is the least at one k-point, among the states within 0.1 eV of the edge.", "A density-of-states mass gives the effective density of states at 300 K, and can lie under the conductivity mass where a band isn't parabolic.", "Spin–orbit coupling on its heavy atoms can change the masses markedly.", "Values are capped at 50 mₑ. A heavier mass is only rough, and the interpolation's noise can make it far too light.", "Coordinates of k are in the reciprocal axes of the conventional cell.", "The remaining notes are on the crystal's structure and ground state.", "In a crystal of molecules, the gap in r²SCAN+rVV10 was typically 35 to 45% narrower than by G₀W₀ in our tests."], "caution": "Some of these results are doubtful; see the notes after them.", "values": {"electron_mass_mₑ": 8.7, "electron_masses_by_direction_mₑ": {"at 19° from [01−1]": 6.4, "at 21° from a": 8.1, "at 8° from [111]": 15}, "electron_density_of_states_mass_mₑ": 7.3, "effective_density_of_conduction_states_at_300_K_per_cm3": 5e+20, "conduction_bottom_at": "zone-boundary point k = (0.5, 0, 0)", "distance_to_the_next_conduction_band_eV": 0.0, "hole_mass_mₑ": 21, "hole_masses_by_direction_mₑ": {"at 8° from [110]": 10, "at 16° from c": 30, "at 16° from [1−11]": "over 50"}, "hole_density_of_states_mass_mₑ": 13, "effective_density_of_valence_states_at_300_K_per_cm3": 1.2e+21, "valence_top_at": "near k = (0.27, 0.3, −0.51)", "distance_to_the_next_valence_band_eV": 0.0}, "structure": {"cell": {"a": 8.45, "b": 8.598, "c": 9.496, "alpha": 91.24, "beta": 98.21, "gamma": 105.45}, "sites": [["Au", "2i", 0.0584, 0.4833, 0.3034], ["C", "2i", 0.0211, 0.0675, 0.1763], ["C", "2i", 0.1663, 0.861, 0.1868], ["C", "2i", 0.1772, 0.1128, 0.1392], ["C", "2i", 0.2866, 0.634, 0.0394], ["C", "2i", 0.299, 0.1267, 0.5419], ["C", "2i", 0.335, 0.4843, 0.8687], ["C", "2i", 0.3638, 0.2863, 0.5193], ["C", "2i", 0.4108, 0.6329, 0.8257], ["C", "2i", 0.4292, 0.7465, 0.3256], ["P", "2i", 0.2311, 0.6789, 0.2095], ["N", "2i", 0.2584, 0.9954, 0.1455], ["N", "2i", 0.2654, 0.4851, 0.9895], ["N", "2i", 0.4828, 0.6431, 0.4056], ["H", "2i", 0.066, 0.8613, 0.82], ["H", "2i", 0.1815, 0.0455, 0.4944], ["H", "2i", 0.2343, 0.2315, 0.1051], ["H", "2i", 0.304, 0.3581, 0.4488], ["H", "2i", 0.3278, 0.3706, 0.8138], ["H", "2i", 0.4689, 0.6603, 0.7316], ["S", "2i", 0.0246, 0.1274, 0.7781], ["S", "2i", 0.3952, 0.7809, 0.9404], ["S", "2i", 0.4339, 0.0618, 0.6622], ["Cl", "2i", 0.1073, 0.7183, 0.5826]], "relaxed_in": "r²SCAN+rVV10", "starting_structure": "a measured one from the Crystallography Open Database"}, "ground_state": {"method": "r²SCAN+rVV10", "program": "dft", "energy_above_hull_meV_per_atom": 363, "magnetic_order": "none"}, "notes_on_the_results": {"notes": ["Holes, whose edge lies at a point near k = (0.27, 0.3, −0.51): 10.4 mₑ at 8° from [110], 29.7 at 16° from c and 68 at 16° from [1−11], with a harmonic mean of 20.7. Their density-of-states mass, with all bands and valleys, is 12.9 mₑ. At the edge's own wavevector, the next band lies 0.19 eV lower. Among the states within 0.1 eV of the edge, that vertical distance falls to zero.", "HSE06 puts the valence top at zone-boundary point k = (0.5, −0.5, 0), so the holes' masses may differ from these."], "on_the_method": {"known_error": "We have no test on crystals of molecules or on bands as narrow as its electrons' and holes', whose masses depend strongly on the functional, and whose real carriers often hop as small polarons."}}, "run_times": {"this_property": ["r²SCAN+rVV10 single point with band energies, 6 runs (48 atoms, 18 k-points): from 16 s (bands at 2 k-points) to 2.2 min (bands at 320 k-points) on 16 vCPUs (Intel Xeon), summing to 6.9 min.", "BoltzTraP2, band interpolation and Boltzmann transport (48 atoms, 10 bands, 401 irreducible k-points): 6 s on 4 vCPUs (AMD EPYC).", "Together these used 1.8 vCPU-hours."]}}